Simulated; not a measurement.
{"title": "Selective deposition: binding and first reactions of MoO₂(acac)₂ [bis(acetylacetonato)dioxomolybdenum] on hydroxylated monoclinic ZrO₂(-111), with 4.5 bridging OH per nm²", "notation": "A star marks what is bound to the surface. acac is acetylacetonato.", "series": [{"series": "Selective deposition: MoO₂(acac)₂ [bis(acetylacetonato)dioxomolybdenum] on each surface", "what_changes": "the surface"}, {"series": "Selective deposition: each precursor on hydroxylated monoclinic ZrO₂(-111), with 4.5 bridging OH per nm²", "what_changes": "the precursor"}], "method": {"slab": "The slab was cut from the bulk crystal, with 3 trilayers, of which the lowest is held. Water was split on it, at places that were sought with the learned potential PET-MAD and ranked in r²SCAN+rVV10. Its back has the same ending, which is held too. For this record DFT relaxed all but the 45 held atoms of the slab's 126 (Zr₃₆H₁₂O₇₈), in a periodic cell of 11.97 by 12.18 Å at 114° (1.33 nm²) that is 32.5 Å high.", "dft": "Plane-wave PAW DFT, with a cutoff of 540 eV (around which the plane waves fade out), the Γ point alone, Gaussian smearing of 0.01 eV and a dipole correction. Each gas is one molecule in a box, at the same cutoff. Structures were converged on r²SCAN+rVV10's own forces, to 0.03 eV/Å unless a doubt says otherwise, by our optimiser, in which a learned potential only chooses the next point. Each energy is then a single point with a search for lower electronic states, magnetic ones included. The values in HSE06-D3(BJ), optB88-vdW, rev-vdW-DF2 and ωB97M-V are such single points on r²SCAN+rVV10's structures, and not those methods' own minima or saddles.", "search_for_poses": "Poses of the whole molecule were proposed by the learned potential PET-MAD-S 1.6.0 and another learned potential, from 240 starts and by brief heating. DFT relaxed 6 of the lowest. The bound state is the lowest that stayed whole, of those and of the reactions' own starts, and a lower one may exist.", "search_for_reactions": "The sorts of reaction were chosen by rule, from the molecule's groups and the face's sites. Each was searched with the potential PET-MAD (PET-MAD-S 1.6, learned from r²SCAN without spin), with D3(BJ) added, from many docked starts at a few sites of each kind and from the lowest poses, by climbing from half-made bonds and by driving them. A second search with a learned potential proposed further paths. DFT followed the likeliest paths of the likeliest sorts, going by their tops and by how firmly their products are held. A product is its own path's, and a lower one may lie at another site. A saddle has a negative curvature in DFT, and was followed down on both sides. No barrier was searched for between the gas, the bound state and a path's own start. A lower path, or another reaction altogether, may exist.", "warnings": "The optimiser's points go through the program's interface for dynamics, which can warn of a trajectory's energy whenever the search jumps to an unrelated structure. A real change of electronic state at a given structure shows against its single point, and is then listed as a doubt.", "states": "All of these are r²SCAN+rVV10's, unless a key names another method. An atom's number is its place in the cell, and a bonded neighbour is any atom within about 1.3 times the sum of the covalent radii, which at a saddle can be a mere contact. Energies count from the surface before the step, with any arriving gas far away. An imaginary wavenumber is from DFT's curvature along a direction that the optimiser's model gave, so its size is a lower limit. A slab's gap and edges are those of the whole thin slab at its k-points, surface states and underside included, so they aren't the material's own. Where a molecule has no bound empty level, its LUMO is a state of its box. The dipole is the whole cell's, and is positive where its positive end is on top. Lists of vibrations hold the other atoms still, and so can give a smaller imaginary one. Positions are those of the molecule and the atoms that hold it, with the vacuum along +z."}, "known_errors": ["This method's transition states missed our check against measurements: r²SCAN+rVV10 put 18 of 19, mostly of small molecules on silicon and metals, lower against the gas than experiments do, and was off by 0.38 eV on average (76% of their mean size, or 3.7 decades in a rate at 250 °C), and rev-vdW-DF2 by 0.30 eV (59%). A second check judged r²SCAN+rVV10's mean errors by pass marks that we fixed beforehand. Its measurements are mostly of small molecules, and its desorptions mostly of weakly bound ones, near 200 K. The 55 free-energy barriers to desorption from metals were 22% off, mostly too high, which passes, but is no better than guessing one value for all (rev-vdW-DF2 was 30% off, mostly too low, and misses). Without Au and Ag r²SCAN+rVV10's error is 32%, which would miss. The 31 on bare oxides and graphite were 18% off, which passes (rev-vdW-DF2 was 29% off, and misses). The 20 prefactors of desorption were 1.5 decades off, mostly too high, which only just passes, but is no better than guessing one value for all. The 16 free-energy barriers to a first reaction on metals were 26% off, mostly too low, which misses (rev-vdW-DF2 was 26% off, mostly too low, and misses). The 14 free-energy barriers to a layer's decomposition on metals were 51% off, mostly too high, which misses, and is no better than guessing one value for all (rev-vdW-DF2 was 50% off, and misses). The worst was four times too high, in a perfect layer that left its fragments no free site, and 3 more layers gave no value. The 10 chances that a precursor reacts at a collision were 4.2 decades off, too high in 8, which misses, and is no better than guessing one value for all (rev-vdW-DF2 was 4.0 decades off, too high in 8, and misses). About half of those references are our estimates from the dose that saturates a face, whereas the calculation is for its best site. The 12 chances that H₂ or CH₄ reacts at a collision with a metal were 1.6 decades off, too high in 12, which passes (rev-vdW-DF2 was 1.0 decades off, too high in 10, and passes). The 43 full layers' densities were 27% off, which misses. On metals the outcome was right for 42 of 43 molecules that react on heating, and 18 of 27 that leave whole, which misses. Another 5 of its slowest cases hadn't ended. No rate was checked for a precursor of Mo, Ru or Hf, on a native oxide, or for any precursor on a layer.", "In r²SCAN+rVV10, 39 bound states moved by 0.02 eV on average (1% of the binding), and by 0.2 eV at most. The tops of 34 fastest reactions moved by 0.11 eV (11% of the barrier): four were lower by 0.1 to 0.5 eV, and three were higher, the worst by 0.8 and 1.2 eV. Once a slower reaction's top fell by 0.5 eV, which made it the fastest. Both searches share their potentials and their rules for sites, so they can miss the same path.", "Outside the rates, energies are electronic ones, extrapolated to no smearing, with no zero-point, thermal or entropy terms and no spin–orbit coupling. They hold for this slab and coverage, and the slab's size wasn't varied for this case.", "The face is one ideal slab, without steps, defects or impurities other than any that its description names, and it carries one such molecule in each cell.", "These are calculated steps on ideal slabs, and no forecast of whether or where a film grows, even where the methods agree. A rule that we built on such steps called 22 of 50 published cases of selective deposition rightly (44%), where always saying “no selectivity” gets 25."], "binding": {"value": {"quantity": "adsorption energy, which is negative where it binds. With its sign turned it's the barrier to desorption, if none lies in the way of adsorption", "eV": {"r²SCAN+rVV10": -2.19, "HSE06-D3(BJ)": -2.16, "optB88-vdW": -2.02, "rev-vdW-DF2": -1.69, "ωB97M-V": -2.06}, "agreement": "The slab's 5 methods with dispersion agree on the sign, and span 0.50 eV, or 23% of r²SCAN+rVV10's value."}, "relaxed_poses_above_the_lowest_in_r²SCAN+rVV10_eV": "0.00, 0.02, 0.03 (it reacted), 0.23, 0.26, 0.50 (it reacted). These are the relaxations' own energies, before any search for a lower magnetic state.", "held_by": "1 bond between its Mo and the face's O, 3 bonds between its O and the face's Zr and 2 hydrogen bonds between its O and the face's H", "shortest_distances_Å": {"its Mo to the face's O": 1.99, "its O to the face's Zr": 2.28, "its O to the face's H": 1.82}, "its_most_stretched_bond": "Mo–O, by 10%", "states": {"the surface alone": {"bonded_neighbours_Å": {"Zr101": "O80 1.98, O106 2.05, O95 2.09, O112 2.10, O110 2.22, O90 2.32", "O106": "Zr101 2.05, Zr104 2.17, Zr99 2.20"}, "bader_charges_e": {"Zr101": 2.64, "O106": -1.3}, "gap_eV": {"r²SCAN+rVV10": 4.43, "HSE06-D3(BJ)": 5.56}, "band_edges_from_the_vacuum_eV": {"r²SCAN+rVV10": {"highest_filled": -6.52, "lowest_empty": -2.09}, "HSE06-D3(BJ)": {"highest_filled": -7.22, "lowest_empty": -1.67}}, "dipole_e_Å": 0.0}, "the free molecule": {"bonded_neighbours_Å": {"Mo127": "O128 1.69, O129 1.69, O136 2.01, O150 2.01, O146 2.22, O132 2.22", "O129": "Mo127 1.69"}, "bader_charges_e": {"Mo127": 2.76, "O129": -0.8}, "homo_lumo_gap_eV": {"r²SCAN+rVV10": 3.36, "HSE06-D3(BJ)": 4.21}}, "the bound molecule": {"bonded_neighbours_Å": {"Zr101": "O80 2.03, O95 2.07, O112 2.08, O110 2.13, O90 2.25, O129 2.28, O106 2.41", "O106": "Mo127 1.99, Zr104 2.19, Zr99 2.37, Zr101 2.41", "Mo127": "O129 1.74, O128 1.76, O106 1.99, O146 2.12, O132 2.16, O136 2.19, O150 2.22", "O129": "Mo127 1.74, Zr101 2.28"}, "bader_charges_e": {"Zr101": 2.67, "O106": -1.25, "Mo127": 2.78, "O129": -0.9, "sum over the atoms from the gas": -0.22}, "gap_eV": {"r²SCAN+rVV10": 2.61, "HSE06-D3(BJ)": 3.6}, "dipole_e_Å": 0.89}}, "vibrations": {"method": "r²SCAN+rVV10, harmonic, with imaginary wavenumbers written as negative", "moving_atoms": "C10H16MoO7", "zero_point_energy_less_the_reactants_eV": 0.07, "wavenumbers_per_cm": [3676, 3416, 3204, 3194, 3142, 3142, 3140, 3139, 3104, 3092, 3089, 3076, 3032, 3019, 3006, 3001, 1624, 1606, 1559, 1544, 1481, 1478, 1469, 1469, 1460, 1458, 1454, 1449, 1417, 1400, 1394, 1375, 1371, 1366, 1298, 1290, 1206, 1199, 1056, 1043, 1041, 1039, 1035, 1032, 1031, 1026, 966, 959, 954, 946, 893, 875, 820, 814, 802, 793, 740, 689, 679, 661, 650, 612, 586, 581, 548, 546, 535, 492, 468, 458, 440, 423, 417, 400, 359, 342, 333, 305, 270, 261, 248, 240, 228, 222, 214, 186, 171, 162, 154, 140, 128, 127, 119, 113, 96, 77, 70, 56, 52, 50, 40, 30]}, "positions_Å": "O80 4.55 2.88 12.47; O90 2.57 3.88 13.74; O95 6.56 3.93 14.24; Zr99 1.98 5.87 14.35; Zr101 4.62 3.27 14.46; Zr104 5.16 7.41 14.72; O106 4.16 5.52 15.20; O110 5.81 1.52 14.77; O112 3.30 1.76 15.07; Mo127 3.76 4.99 17.08; O128 2.17 4.73 16.36; O129 4.73 3.60 16.72; C130 5.91 5.29 20.98; C131 5.37 5.79 19.67; O132 4.98 4.90 18.86; C133 5.34 7.17 19.39; C134 5.03 7.70 18.16; C135 5.20 9.16 17.92; O136 4.63 6.99 17.14; H137 6.60 4.47 20.79; H138 5.07 4.89 21.55; H139 6.39 6.08 21.55; H140 5.69 7.85 20.16; H141 4.28 9.58 17.51; H142 5.48 9.67 18.84; H143 5.98 9.32 17.17; C144 0.58 7.08 19.11; C145 1.42 5.87 18.84; O146 2.62 6.13 18.46; C147 0.91 4.59 19.00; C148 1.70 3.44 18.85; C149 1.12 2.10 19.16; O150 2.89 3.45 18.42; H151 0.35 7.55 18.15; H152 -0.36 6.83 19.62; H153 1.14 7.80 19.70; H154 -0.11 4.48 19.33; H155 0.40 2.14 19.98; H156 0.59 1.76 18.26; H157 1.91 1.39 19.38"}, "reactions": [{"sort": "exchange of its acac with the face's O–H", "equation": "O–H* + MoO₂(acac)₂ → O–MoO₂(acac)* + Hacac", "reacting_bonds": {"where_the_path's_search_began": "at an OH bonded to two Zr, with that group's own hydrogen", "bonds_to_form": ["H125–O150", "Mo127–O119"], "bonds_to_break": ["O119–H125"], "bonds_free_to_break_or_stay": ["Mo127–O146", "Mo127–O150"]}, "outcome": "Two saddles were found on the path.", "values": [{"quantity": "barrier, from the bound molecule to the highest saddle", "eV": {"HSE06-D3(BJ)": 0.84, "optB88-vdW": 0.83, "rev-vdW-DF2": 0.81, "ωB97M-V": 0.95}}, {"quantity": "energy of the highest saddle, from the reactants apart", "eV": {"HSE06-D3(BJ)": -1.32, "rev-vdW-DF2": -0.88, "ωB97M-V": -1.11}}, {"quantity": "reaction energy with all the products on the surface, from the reactants apart", "eV": {"r²SCAN+rVV10": -2.84, "HSE06-D3(BJ)": -3.07, "optB88-vdW": -2.71, "rev-vdW-DF2": -2.41, "ωB97M-V": -2.76}, "agreement": "The slab's 5 methods with dispersion agree on the sign, and span 0.66 eV, or 23% of r²SCAN+rVV10's value."}, {"quantity": "reaction energy with the by-product in the gas, from the reactants apart", "eV": {"r²SCAN+rVV10": -1.94, "HSE06-D3(BJ)": -2.2, "optB88-vdW": -1.73, "rev-vdW-DF2": -1.68, "ωB97M-V": -1.8}, "agreement": "The slab's 5 methods with dispersion agree on the sign, and span 0.52 eV, or 27% of r²SCAN+rVV10's value."}, {"quantity": "desorption energy of the by-product, which includes the surface's relaxation afterwards, with no barrier searched for", "eV": {"r²SCAN+rVV10": 0.9, "HSE06-D3(BJ)": 0.87, "optB88-vdW": 0.97, "rev-vdW-DF2": 0.73, "ωB97M-V": 0.96}, "agreement": "The slab's 5 methods with dispersion agree on the sign, and span 0.24 eV, or 27% of r²SCAN+rVV10's value."}], "notes": ["Where two minima follow each other on the path, the saddle between them wasn't located. They can differ in conformation or in bonding.", "HSE06-D3(BJ)'s values are less sure, since the program warned of saddle 1 and intermediate 1 (dispersion reference change)."], "states": [{"state": "the path's start", "is": "a minimum", "energy_eV": -1.41, "lengths_Å": {"H125–O150": 1.97, "Mo127–O119": 2.17, "O119–H125": 0.96, "Mo127–O146": 2.23, "Mo127–O150": 2.1}, "bonded_neighbours_Å": {"O119": "H125 0.96, Zr97 2.17, Mo127 2.17", "H125": "O119 0.96", "Mo127": "O129 1.68, O128 1.76, O150 2.10, O132 2.13, O119 2.17, O136 2.19, O146 2.23", "O146": "C145 1.26, Mo127 2.23", "O150": "C148 1.30, Mo127 2.10"}, "bader_charges_e": {"O119": -1.21, "H125": 0.58, "Mo127": 2.79, "O146": -1.21, "O150": -1.2, "sum over the atoms from the gas": -0.1}, "gap_eV": {"r²SCAN+rVV10": 3.1, "HSE06-D3(BJ)": 3.92}, "dipole_e_Å": 0.54, "other_bonds_since_the_reactants": "Zr103–O128 formed, and Zr103–O119 parted"}, {"state": "saddle 1", "is": "a saddle", "lengths_Å": {"H125–O150": 1.74, "Mo127–O119": 2.03, "O119–H125": 0.98, "Mo127–O146": 2.18, "Mo127–O150": 2.64}, "angles_deg": {"O119–H125–O150": 125, "Mo127–O150–H125": 65, "H125–O119–Mo127": 106, "O146–Mo127–O119": 117, "O150–Mo127–O119": 61}, "imaginary_wavenumber_per_cm": 84, "bonded_neighbours_Å": {"O119": "H125 0.98, Mo127 2.03, Zr97 2.22", "H125": "O119 0.98", "Mo127": "O129 1.68, O128 1.75, O119 2.03, O132 2.06, O146 2.18, O136 2.21", "O146": "C145 1.27, Mo127 2.18", "O150": "C148 1.27"}, "bader_charges_e": {"O119": -1.24, "H125": 0.63, "Mo127": 2.79, "O146": -1.23, "O150": -1.23}, "gap_eV": {"r²SCAN+rVV10": 2.27, "HSE06-D3(BJ)": 3.02}, "dipole_e_Å": 0.51, "other_bonds_since_the_reactants": "Zr103–O128 formed, and Zr103–O119 parted"}, {"state": "intermediate 1", "is": "a minimum", "energy_eV": -2.53, "lengths_Å": {"H125–O150": 1.62, "Mo127–O119": 1.94, "Mo127–O146": 2.15, "Mo127–O150": 3.89}, "bonded_neighbours_Å": {"O119": "H125 1.00, Mo127 1.94, Zr97 2.24", "H125": "O119 1.00", "Mo127": "O129 1.69, O128 1.74, O119 1.94, O136 2.02, O146 2.15, O132 2.20", "O146": "C145 1.27, Mo127 2.15", "O150": "C148 1.27, Zr101 2.38"}, "bader_charges_e": {"O119": -1.22, "H125": 0.66, "Mo127": 2.82, "O146": -1.25, "O150": -1.27}, "gap_eV": {"r²SCAN+rVV10": 2.58, "HSE06-D3(BJ)": 3.41}, "dipole_e_Å": 0.94, "other_bonds_since_the_reactants": "Zr101–O150 and Zr103–O128 formed, and Zr103–O119 parted"}, {"state": "intermediate 2", "is": "a minimum", "energy_eV": -2.41, "lengths_Å": {"H125–O150": 1.57, "Mo127–O119": 1.93, "O119–H125": 1.01, "Mo127–O146": 2.13, "Mo127–O150": 3.89}, "other_bonds_since_the_reactants": "Zr101–O150 and Zr103–O128 formed, and Zr103–O119 parted"}, {"state": "saddle 2", "is": "a saddle", "energy_eV": -2.31, "lengths_Å": {"H125–O150": 1.17, "Mo127–O119": 1.86, "O119–H125": 1.25, "Mo127–O146": 2.22, "Mo127–O150": 3.76}, "angles_deg": {"O119–H125–O150": 166, "Mo127–O150–H125": 18, "H125–O119–Mo127": 117, "O146–Mo127–O119": 80, "O150–Mo127–O119": 32}, "imaginary_wavenumber_per_cm": 609, "bonded_neighbours_Å": {"O119": "H125 1.25, Mo127 1.86, Zr97 2.20", "H125": "O150 1.17, O119 1.25", "Mo127": "O129 1.69, O128 1.75, O119 1.86, O136 2.05, O132 2.20, O146 2.22", "O146": "C145 1.25, Mo127 2.22", "O150": "H125 1.17, C148 1.30, Zr101 2.46"}, "bader_charges_e": {"O119": -1.16, "H125": 0.66, "Mo127": 2.82, "O146": -1.25, "O150": -1.25}, "gap_eV": {"r²SCAN+rVV10": 2.92, "HSE06-D3(BJ)": 3.86}, "dipole_e_Å": 0.91, "other_bonds_since_the_reactants": "Zr101–O150 and Zr103–O128 formed, and Zr103–O119 parted"}, {"state": "the path's end", "is": "a minimum", "energy_eV": -2.84, "lengths_Å": {"H125–O150": 1.04, "Mo127–O119": 1.8, "O119–H125": 2.46, "Mo127–O146": 2.86, "Mo127–O150": 4.49}, "bonded_neighbours_Å": {"O119": "Mo127 1.80, Zr97 2.13", "H125": "O150 1.04", "Mo127": "O129 1.77, O128 1.79, O119 1.80, O107 2.12, O136 2.13, O132 2.15", "O146": "C145 1.25", "O150": "H125 1.04, C148 1.32, Zr101 2.50"}, "bader_charges_e": {"O119": -1.05, "H125": 0.66, "Mo127": 2.76, "O146": -1.2, "O150": -1.23}, "gap_eV": {"r²SCAN+rVV10": 2.95, "HSE06-D3(BJ)": 3.96}, "dipole_e_Å": 0.84, "other_bonds_since_the_reactants": "Zr100–O129, Zr101–O150, Zr103–O128 and O107–Mo127 formed, and Zr103–O119 parted"}, {"state": "the surface after the step", "is": "a minimum", "lengths_Å": {"Mo127–O119": 1.79}, "bonded_neighbours_Å": {"O119": "Mo127 1.79, Zr97 2.22", "Mo127": "O129 1.78, O119 1.79, O128 1.80, O132 2.04, O107 2.06, O136 2.22"}, "bader_charges_e": {"O119": -1.04, "Mo127": 2.79}, "gap_eV": {"r²SCAN+rVV10": 2.73, "HSE06-D3(BJ)": 3.78}, "band_edges_from_the_vacuum_eV": {"r²SCAN+rVV10": {"highest_filled": -5.84, "lowest_empty": -3.1}, "HSE06-D3(BJ)": {"highest_filled": -6.54, "lowest_empty": -2.76}}, "dipole_e_Å": 0.51, "other_bonds_since_the_reactants": "Zr100–O129, Zr103–O128 and O107–Mo127 formed, and Zr103–O119 parted"}, {"state": "the leaving gas", "is": "a molecule of C₅H₈O₂", "lengths_Å": {"H125–O150": 1.03}, "bonded_neighbours_Å": {"H125": "O150 1.03", "O146": "C145 1.25", "O150": "H125 1.03, C148 1.31"}, "bader_charges_e": {"H125": 0.64, "O146": -1.2, "O150": -1.2}, "homo_lumo_gap_eV": {"r²SCAN+rVV10": 4.08, "HSE06-D3(BJ)": 4.96}}], "vibrations_at_its_top": {"method": "r²SCAN+rVV10, harmonic, with imaginary wavenumbers written as negative", "moving_atoms": "C10H15MoO7", "zero_point_energy_less_the_reactants_eV": 0.02, "wavenumbers_per_cm": [3537, 3200, 3182, 3140, 3138, 3131, 3117, 3102, 3099, 3094, 3077, 3032, 3031, 3024, 3003, 1632, 1596, 1550, 1535, 1493, 1479, 1471, 1470, 1463, 1462, 1460, 1456, 1436, 1411, 1377, 1374, 1372, 1367, 1294, 1288, 1209, 1200, 1050, 1044, 1042, 1038, 1031, 1030, 1028, 1022, 997, 975, 963, 957, 953, 935, 874, 795, 781, 742, 672, 663, 660, 655, 568, 563, 548, 538, 522, 459, 444, 423, 403, 391, 372, 333, 317, 309, 303, 280, 254, 237, 225, 213, 195, 173, 167, 152, 141, 129, 112, 108, 98, 95, 87, 77, 71, 61, 52, 46, 39, 28, 19, -103]}}, {"sort": "scission of its Mo–acac bond", "equation": "MoO₂(acac)₂ → MoO₂(acac)* + acac*", "reacting_bonds": {"where_the_path's_search_began": "with the molecule's Mo brought to an OH bonded to two Zr, and its O to a Zr atom bonded to six O", "bonds_to_form": ["Mo127–O119", "O146–Zr101"], "bonds_to_break": ["Mo127–O146", "Mo127–O150"]}, "outcome": "Three saddles were found on the path. Another proposed path has a saddle 0.29 eV lower in r²SCAN+rVV10, but was passed over, as its product was poorer or its other stages higher or not found. The product has a lower form, which a learned potential found and DFT relaxed, and the way to it wasn't calculated. The reaction energy is that form's.", "values": [{"quantity": "barrier, from the bound molecule to the highest saddle", "eV": {"r²SCAN+rVV10": 1.03, "HSE06-D3(BJ)": 0.86, "optB88-vdW": 0.82, "rev-vdW-DF2": 0.82, "ωB97M-V": 0.95}, "agreement": "The slab's 5 methods with dispersion span 0.21 eV, or 20% of r²SCAN+rVV10's value."}, {"quantity": "energy of the highest saddle, from the reactants apart", "eV": {"r²SCAN+rVV10": -1.16, "optB88-vdW": -1.2, "rev-vdW-DF2": -0.86, "ωB97M-V": -1.11}}, {"quantity": "reaction energy with all the products on the surface, from the reactants apart", "eV": {"r²SCAN+rVV10": -3.15, "HSE06-D3(BJ)": -3.51, "optB88-vdW": -3.0, "rev-vdW-DF2": -2.64, "ωB97M-V": -3.14}, "agreement": "The slab's 5 methods with dispersion agree on the sign, and span 0.87 eV, or 28% of r²SCAN+rVV10's value."}], "notes": ["Where two minima follow each other on the path, the saddle between them wasn't located. They can differ in conformation or in bonding.", "HSE06-D3(BJ)'s values are less sure, since the program warned of the path's start, saddle 1 and saddle 2 (dispersion reference change)."], "states": [{"state": "saddle 2", "is": "a saddle", "energy_eV": -1.16, "lengths_Å": {"Mo127–O119": 2.02, "O146–Zr101": 3.97, "Mo127–O146": 2.07, "Mo127–O150": 2.98}, "angles_deg": {"O146–Mo127–O119": 102, "O150–Mo127–O119": 148, "Mo127–O146–Zr101": 115}, "imaginary_wavenumber_per_cm": 49, "bonded_neighbours_Å": {"Zr101": "O80 1.98, O106 2.07, O112 2.09, O95 2.12, O110 2.16, O90 2.30", "O119": "H125 0.97, Mo127 2.02, Zr103 2.30", "Mo127": "O129 1.68, O128 1.76, O119 2.02, O146 2.07, O132 2.10, O136 2.16", "O146": "C145 1.29, Mo127 2.07", "O150": "C148 1.24"}, "bader_charges_e": {"Zr101": 2.64, "O119": -1.2, "Mo127": 2.8, "O146": -1.22, "O150": -1.22, "sum over the atoms from the gas": -0.2}, "gap_eV": {"r²SCAN+rVV10": 2.32, "HSE06-D3(BJ)": 3.14}, "dipole_e_Å": 0.52, "other_bonds_since_the_reactants": "Zr97–O128 formed, and Zr97–O119 parted"}, {"state": "the settled product", "bonded_neighbours_Å": {"Zr101": "O106 2.06, O80 2.09, O112 2.09, O95 2.15, O146 2.16, O110 2.19, O90 2.31", "O119": "Mo127 1.81, Zr103 2.16", "Mo127": "O129 1.76, O128 1.79, O119 1.81, O136 2.05, O107 2.13, O132 2.19", "O146": "C145 1.26, Zr101 2.16", "O150": "C148 1.27, Zr105 2.16"}, "bader_charges_e": {"Zr101": 2.71, "O119": -1.07, "Mo127": 2.76, "O146": -1.27, "O150": -1.27}, "gap_eV": {"r²SCAN+rVV10": 2.38, "HSE06-D3(BJ)": 3.15}, "dipole_e_Å": 0.51}]}, {"sort": "addition of the face's O–H to its oxo ligand", "equation": "O–H* + MoO₂(acac)₂ → O–MoO(OH)(acac)₂*", "reacting_bonds": {"where_the_path's_search_began": "at an OH bonded to two Zr, with that group's own hydrogen", "bonds_to_form": ["H126–O129", "Mo127–O118"], "bonds_to_break": ["O118–H126"]}, "outcome": "One saddle was found on the path. The product has a lower form, which a learned potential found and DFT relaxed, and the way to it wasn't calculated. The reaction energy is that form's.", "values": [{"quantity": "barrier, from the bound molecule to the highest saddle", "eV": {"r²SCAN+rVV10": 1.5, "HSE06-D3(BJ)": 1.53, "optB88-vdW": 1.35, "ωB97M-V": 1.7}}, {"quantity": "energy of the highest saddle, from the reactants apart", "eV": {"r²SCAN+rVV10": -0.69, "HSE06-D3(BJ)": -0.63, "optB88-vdW": -0.67, "rev-vdW-DF2": -0.39, "ωB97M-V": -0.36}, "agreement": "The slab's 5 methods with dispersion agree on the sign, and span 0.33 eV, or 48% of r²SCAN+rVV10's value."}, {"quantity": "reaction energy with all the products on the surface, from the reactants apart", "eV": {"r²SCAN+rVV10": -2.03, "HSE06-D3(BJ)": -2.15, "optB88-vdW": -2.05, "rev-vdW-DF2": -1.69, "ωB97M-V": -1.98}, "agreement": "The slab's 5 methods with dispersion agree on the sign, and span 0.46 eV, or 23% of r²SCAN+rVV10's value."}], "states": [{"state": "the saddle", "is": "a saddle", "energy_eV": -0.69, "lengths_Å": {"H126–O129": 1.22, "Mo127–O118": 1.97}, "angles_deg": {"O118–H126–O129": 137, "H126–O118–Mo127": 75}, "imaginary_wavenumber_per_cm": 1283, "bonded_neighbours_Å": {"Mo127": "O128 1.71, O129 1.94, O118 1.97, O132 2.08, O146 2.11, O150 2.11, O136 2.14, H126 2.03", "O129": "H126 1.22, Mo127 1.94, Zr100 2.25"}, "bader_charges_e": {"O118": -1.15, "Mo127": 2.81, "O129": -1.14, "sum over the atoms from the gas": -0.2}, "gap_eV": {"r²SCAN+rVV10": 2.44, "HSE06-D3(BJ)": 3.41}, "dipole_e_Å": 0.75, "other_bonds_since_the_reactants": "Zr100–O129 and Zr104–O128 formed, and Zr105–O118 parted"}, {"state": "the settled product", "bonded_neighbours_Å": {"O118": "Mo127 1.75, Zr98 2.19", "H126": "O129 0.97", "Mo127": "O128 1.72, O118 1.75, O146 1.94, O129 1.99, O136 2.07, O132 2.22", "O129": "H126 0.97, Mo127 1.99, Zr100 2.31"}, "bader_charges_e": {"O118": -0.97, "H126": 0.61, "Mo127": 2.83}, "gap_eV": {"r²SCAN+rVV10": 2.28, "HSE06-D3(BJ)": 3.28}, "dipole_e_Å": 0.61}]}], "other_sorts_that_were_searched": [{"sort": "a reaction in which its C bonds to the face's O", "equation": "MoO₂(acac)₂ → MoC₁₀H₁₄O₆*, with new covalent bonds", "outcome": "DFT followed it, but its top, its product or its rate was unsound, so its values are left out. As calculated it wasn't clearly faster than those that are given, though it might be."}], "rates": {"about": "Rates are by transition-state theory, from each named method's energies on r²SCAN+rVV10's structures, with a value for each temperature. The spread is the range of the methods' logarithms. rev-vdW-DF2 and optB88-vdW are close kin, so their agreement shows little. Gases are ideal, with their translation, rigid rotation, symmetry number and spin. Calculated vibrations are r²SCAN+rVV10's harmonic ones, of the whole molecule and of the surface's light atoms that it engages. A small imaginary one counts as real, and any under 50 cm⁻¹ is raised to that. Estimated vibrations come from a rule of ours, which turns a gas's rigid motions into soft vibrations and is fitted to calculated ones, so their prefactors are only typical ones. On 919 calculated states, most of them outside that fit, it misses the free energy's thermal part by 12% on average (about 13-fold in a rate at 280 °C), and by far more with bulky ligands, so it's shifted to match a like calculated state where there is one. Every site is taken to cover 0.2 nm², to match the calculated one, to ignore its neighbours and to trap each molecule that strikes it while it's empty. Desorption follows from that by detailed balance. “At once” marks a constant over kT/h, about 10¹³ s⁻¹, where this theory fails and no spread is given. A reaction's rate is how fast an unreacted site is converted for good, if that were its only reaction. A product can fall back until its by-product leaves, or until a further step uses it up, which is assumed to take a second. Only the time that a site spends unreacted is counted, so a rate can exceed that step's. The rate includes the wait for a molecule, so it can't exceed the collisions, and methods that all reach that limit may still differ on the barrier. Tunnelling, other conformers and a weakly bound molecule's free gliding are left out, so the spread isn't the whole error. These are single steps on an ideal face, and not rates of growth.", "celsius": [150, 250, 350, 450], "gas_pressure_Pa": 10, "log10_collisions_with_a_site_per_second": [4.2, 4.1, 4.1, 4.0], "the_whole_molecule": {"vibrations": "calculated", "entropy_of_adsorption_J_per_mol_K_at_250_C_and_1_bar": -253, "desorption": {"log10_prefactor_per_second_at_250_C": 21.1, "log10_rate_constant_per_second": {"r²SCAN+rVV10": [-3.8, 1.0, 4.2, 6.5], "rev-vdW-DF2": [2.2, 5.8, 8.2, 10.0], "optB88-vdW": [-1.8, 2.6, 5.6, 7.7], "HSE06-D3(BJ)": [-3.5, 1.2, 4.4, 6.7], "ωB97M-V": [-2.3, 2.2, 5.2, 7.4], "spread": [6.0, 4.8, 4.0, 3.5]}}, "log10_share_of_sites_taken_if_it_did_not_react": {"r²SCAN+rVV10": [0.0, 0.0, -0.4, -2.5], "rev-vdW-DF2": [0.0, -1.7, -4.2, -5.9], "optB88-vdW": [0.0, 0.0, -1.5, -3.6], "HSE06-D3(BJ)": [0.0, 0.0, -0.5, -2.7], "ωB97M-V": [0.0, 0.0, -1.2, -3.3], "spread": [0.0, 1.7, 3.8, 3.4]}}, "reactions": [{"equation": "O–H* + MoO₂(acac)₂ → O–MoO₂(acac)* + Hacac", "vibrations": "calculated and estimated", "over_its_transition_state_from_the_bound_molecule": {"log10_prefactor_per_second_at_250_C": 14.3, "log10_rate_constant_per_second": {"rev-vdW-DF2": [4.7, 6.6, 7.8, 8.7], "optB88-vdW": [4.5, 6.4, 7.6, 8.6], "HSE06-D3(BJ)": [4.4, 7.6, 8.5], "ωB97M-V": [3.0, 5.2, 6.7, 7.7]}}, "log10_reverse_rate_constant_per_second": {"rev-vdW-DF2": [-5.7, -2.1, 0.3, 2.1], "optB88-vdW": [-5.5, -2.0, 0.4, 2.2], "HSE06-D3(BJ)": [-8.3, -4.2, -1.4], "ωB97M-V": [-7.2, -0.7]}, "desorption_of_its_by_product": {"log10_rate_constant_per_second": {"rev-vdW-DF2": [9.0, 10.5, 11.6, 12.3], "optB88-vdW": [6.1, 8.2, 9.6, 10.6], "HSE06-D3(BJ)": [7.3, 9.2, 10.4, 11.3], "ωB97M-V": [8.3, 9.7, 10.7]}}, "log10_chance_that_a_colliding_molecule_reacts_before_it_leaves": {"r²SCAN+rVV10": [0.0, 0.0, 0.0, -0.1], "rev-vdW-DF2": [0.0, -0.1], "optB88-vdW": [0.0, 0.0, 0.0, -0.1], "HSE06-D3(BJ)": [0.0, 0.0, 0.0, 0.0], "ωB97M-V": [0.0, 0.0, 0.0, -0.2]}, "log10_rate_per_site_per_second_if_it_were_the_only_reaction": {"r²SCAN+rVV10": [4.0, 4.1, 4.0], "rev-vdW-DF2": [4.1, 4.0, 3.5, 2.7], "optB88-vdW": [4.0, 4.1, 4.1, 4.0], "HSE06-D3(BJ)": [4.0, 4.1, 4.1, 4.0], "ωB97M-V": [3.0, 4.1, 4.1, 3.9]}}, {"equation": "MoO₂(acac)₂ → MoO₂(acac)* + acac*", "vibrations": "calculated and estimated", "over_its_transition_state_from_the_bound_molecule": {"log10_prefactor_per_second_at_250_C": 14.4, "log10_rate_constant_per_second": {"r²SCAN+rVV10": [2.2, 4.5, 6.1, 7.3], "rev-vdW-DF2": [4.7, 6.5, 7.8, 8.7], "optB88-vdW": [4.7, 6.6, 7.8, 8.8], "HSE06-D3(BJ)": [4.2, 6.2, 7.5, 8.5], "ωB97M-V": [3.2, 5.3, 6.8, 7.8], "spread": [2.1, 1.7, 1.5]}}, "log10_rate_per_site_per_second_if_it_were_the_only_reaction": {"r²SCAN+rVV10": [2.2, 4.0, 4.1, 3.5], "rev-vdW-DF2": [4.0, 4.0, 2.9, 0.1], "optB88-vdW": [4.1, 4.1, 4.1, 2.6], "HSE06-D3(BJ)": [3.9, 4.1, 4.1, 4.0], "ωB97M-V": [3.2, 4.1, 4.1, 3.4], "spread": [1.9, 0.1, 1.2, 3.9]}}, {"equation": "O–H* + MoO₂(acac)₂ → O–MoO(OH)(acac)₂*", "note": "By r²SCAN+rVV10 at 250 °C its product mostly falls back, so its rate rests on the assumed further step, and would be higher if that is quicker.", "vibrations": "calculated and estimated", "over_its_transition_state_from_the_bound_molecule": {"log10_prefactor_per_second_at_250_C": 12.7, "log10_rate_constant_per_second": {"r²SCAN+rVV10": [-4.3, 1.2, 2.8], "rev-vdW-DF2": [-1.9, 0.9, 2.8, 4.2], "optB88-vdW": [-2.4, 0.4, 2.4, 3.9], "HSE06-D3(BJ)": [-4.6, 2.6], "ωB97M-V": [-6.7, -3.0, -0.5, 1.4]}}, "log10_rate_per_site_per_second_if_it_were_the_only_reaction": {"r²SCAN+rVV10": [-4.3, -2.1, -2.2, -4.1], "rev-vdW-DF2": [-1.9, -2.2, -4.7, -6.5], "optB88-vdW": [-0.3, -1.8, -4.0], "HSE06-D3(BJ)": [-4.6, -1.4, -1.1], "ωB97M-V": [-6.7, -3.0, -4.5]}}]}, "run_times": ["placing of the adsorbate's starts, by geometry alone: 9 s on 4 vCPUs (Intel Xeon).", "relaxations with a learned potential, and not DFT, 2 runs (157 atoms): 2 to 64 s each on one shared H100.", "anneals by molecular dynamics, and relaxations with a learned potential, and not DFT, 5 runs (142 to 157 atoms): 39 to 83 s each on one shared H100.", "search for poses with the learned potential PET-MAD-S 1.6.0 and D3 (157 atoms): 2,521 s on 16 vCPUs (AMD EPYC).", "r²SCAN+rVV10 relaxation, with the learned potential PET-MAD choosing the steps, 16 runs (126 to 157 atoms): 37 to 665 s each on 16 vCPUs (AMD EPYC, Intel Xeon).", "r²SCAN+rVV10 single point, with a search for lower electronic states, 33 runs (126 to 157 atoms): 90 to 820 s each on 16 vCPUs (AMD EPYC, Intel Xeon).", "r²SCAN+rVV10 relaxation of a molecule in the DFT code, with the learned potential PET-MAD choosing the steps (31 atoms): 45 s on 16 vCPUs (AMD EPYC).", "r²SCAN+rVV10 single point of a molecule in the DFT code, with a search for lower electronic states (31 atoms): 78 s on 16 vCPUs (AMD EPYC).", "search for the step's paths with the learned potential PET-MAD and D3(BJ), 3 runs (157 atoms): 4,898 to 7,552 s each on 32 vCPUs (AMD EPYC, Intel Xeon).", "first guesses at the step's saddles with the learned potential PET-MAD and D3(BJ), 3 runs (157 atoms): 533 to 619 s each on 16 vCPUs (AMD EPYC, Intel Xeon).", "searches for saddles and their ends with a learned potential, and not DFT, 9 runs (157 atoms): 40 to 1,294 s each on one shared H100.", "turning groups about their bonds, with no energies, 3 runs: 2 to 3 s each on 4 vCPUs (AMD EPYC, Intel Xeon).", "checks of the proposed structures with the learned potential PET-MAD and D3(BJ), 3 runs (157 atoms): 613 to 778 s each on 8 vCPUs (Intel Xeon).", "r²SCAN+rVV10 search for saddles and their ends in the DFT code, with the learned potential PET-MAD choosing the steps, 4 runs (157 atoms): 967 to 7,639 s each on 32 vCPUs (Intel Xeon).", "r²SCAN+rVV10 search for saddles and their ends in the DFT code, with the learned potential PET-MAD choosing the steps, 2 runs (157 atoms): 939 to 3,156 s each on 16 vCPUs (AMD EPYC).", "r²SCAN+rVV10 relaxation of a molecule in the DFT code, with the learned potential PET-MAD choosing the steps (15 atoms): 21 s on 8 vCPUs (AMD EPYC).", "r²SCAN+rVV10 single point of a molecule in the DFT code, with a search for lower electronic states (15 atoms): 64 s on 8 vCPUs (Intel Xeon).", "rev-vdW-DF2 single point of a molecule in the DFT code, with a search for lower electronic states (31 atoms): 27 s on 16 vCPUs (AMD EPYC).", "optB88-vdW single point of a molecule in the DFT code, with a search for lower electronic states (31 atoms): 25 s on 16 vCPUs (AMD EPYC).", "HSE06-D3(BJ) single point of a molecule in the DFT code, with a search for lower electronic states (31 atoms): 61 s on 16 vCPUs (AMD EPYC).", "ωB97M-V single point of a molecule in the DFT code, with a search for lower electronic states (31 atoms): 420 s on 16 vCPUs (Intel Xeon).", "rev-vdW-DF2 single point of a molecule in the DFT code, with a search for lower electronic states (15 atoms): 23 s on 8 vCPUs (AMD EPYC).", "optB88-vdW single point of a molecule in the DFT code, with a search for lower electronic states (15 atoms): 24 s on 8 vCPUs (AMD EPYC).", "HSE06-D3(BJ) single point of a molecule in the DFT code, with a search for lower electronic states (15 atoms): 30 s on 8 vCPUs (AMD EPYC).", "ωB97M-V single point of a molecule in the DFT code, with a search for lower electronic states (15 atoms): 79 s on 8 vCPUs (AMD EPYC).", "rev-vdW-DF2 single point, with a search for lower electronic states, 5 runs (126 to 157 atoms): 57 to 278 s each on 16 vCPUs (AMD EPYC, Intel Xeon).", "optB88-vdW single point, with a search for lower electronic states, 5 runs (126 to 157 atoms): 43 to 186 s each on 16 vCPUs (AMD EPYC, Intel Xeon).", "HSE06-D3(BJ) single point, with a search for lower electronic states (126 atoms): 21 s on one H200.", "ωB97M-V single point, with a search for lower electronic states (126 atoms): 56 s on one H200.", "rev-vdW-DF2 single points on 6 structures in the DFT code, with a search for lower electronic states, 2 runs (157 atoms): 364 to 465 s each on 16 vCPUs (AMD EPYC).", "optB88-vdW single points on 6 structures in the DFT code, with a search for lower electronic states, 2 runs (157 atoms): 466 to 876 s each on 16 vCPUs (AMD EPYC, Intel Xeon).", "HSE06-D3(BJ) single points on 6 structures in the DFT code, with a search for lower electronic states, 2 runs (157 atoms): 5,776 to 8,140 s each on 16 vCPUs (Intel Xeon).", "ωB97M-V single points on 6 structures in the DFT code, with a search for lower electronic states, 2 runs (157 atoms): 13,094 to 20,642 s each on 16 vCPUs (AMD EPYC, Intel Xeon).", "HSE06-D3(BJ) single point, with a search for lower electronic states, 4 runs (157 atoms): 428 to 1,310 s each on 16 vCPUs (AMD EPYC, Intel Xeon).", "ωB97M-V single point, with a search for lower electronic states, 4 runs (157 atoms): 1,389 to 5,168 s each on 16 vCPUs (AMD EPYC, Intel Xeon).", "rev-vdW-DF2 single points on 3 structures in the DFT code, with a search for lower electronic states, 2 runs (157 atoms): 173 to 217 s each on 16 vCPUs (AMD EPYC).", "optB88-vdW single points on 3 structures in the DFT code, with a search for lower electronic states, 2 runs (157 atoms): 174 to 206 s each on 16 vCPUs (AMD EPYC).", "HSE06-D3(BJ) single points on 3 structures in the DFT code, with a search for lower electronic states, 2 runs (157 atoms): 1,551 to 1,711 s each on 16 vCPUs (AMD EPYC).", "ωB97M-V single points on 3 structures in the DFT code, with a search for lower electronic states, 2 runs (157 atoms): 5,612 to 10,769 s each on 16 vCPUs (AMD EPYC, Intel Xeon).", "r²SCAN+rVV10 force constants by finite differences in the DFT code, 30 runs (31 to 157 atoms): 145 to 1,904 s each on 16 vCPUs (AMD EPYC, Intel Xeon)."]}